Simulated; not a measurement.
{"formula": "CsH2PO4", "space_group": "P2_1", "property": "spontaneous polarisation and its reversal", "method": {"name": "r²SCAN, by the Berry phase along a path from a relaxed non-polar structure, at 0 K", "program": "The DFT code, with our own scripts for that structure, the path, the branch and the barrier", "known_error": "In our only test against measurement of a route that moves protons, the tilting of thiourea's molecules, the polarisation was 1.9 times the measured one, and in ice a route that passes them between molecules gave one opposite to the molecules' own dipoles."}, "notes": ["The polarisation is the change from the reference, a non-polar structure halfway to the reversed crystal, on the one branch that the Berry phase follows over 5 points of a path from there to the crystal, which are interpolated and not relaxed. It is the charge that this route carries, and one that moves other atoms, or turns whole molecules, can give another size or the opposite sign.", "Protons move on this route. One that turns whole molecules or groups right over isn't tried, and may be far easier, with a polarisation of another size or the opposite sign.", "The reference was relaxed with its symmetry held, and is given with its own axes, origin and order of sites.", "The reference is the top of the path. Another route could be easier.", "The ideal field comes from the path's steepest slope of the energy against the polarisation, with the whole crystal turning over at once. Real crystals switch at far lower fields, by moving the walls between domains, if they don't break down first.", "The search went on to far references, which take a large shear, or a shift of over 1.2 Å for some atom or 0.56 Å as a root mean square.", "Of four far references that were found, DFT was given only the one that a learned potential, PET-OMat, chose after relaxing each itself. No value here is the potential's.", "References were sought only in the crystal's primitive cell. An antipolar order that needs a larger cell wasn't tried, and could lie far lower, even below the crystal.", "The remaining notes are on the crystal's structure and ground state.", "The gap in r²SCAN is typically 20 to 30% too narrow, by our tests."], "values": {"spontaneous_polarisation_μC_per_cm2": 6.0, "switching_barrier_upper_bound_meV_per_atom": 5.4, "polar_well_depth_upper_bound_meV_per_atom": 5.4, "ideal_switching_field_upper_bound_MV_per_cm": 14.7, "its_components_along_the_axes_μC_per_cm2": {"b": -6.0}, "quanta_between_branches_μC_per_cm2": {"b": 43.1}, "shifts_along_the_polarisation_Å": {"Cs": -0.02, "H1": 0.02, "H2": 0.08, "P": 0.06, "O1": 0.01, "O2": 0.0, "O3": -0.01, "O4": -0.01}, "reference_band_gap_eV": 5.99, "reference_energy_above_the_crystal_meV_per_atom": 5.4, "reference_structure": {"space_group": "P2_1/m", "cell": {"a": 4.917, "b": 6.293, "c": 7.885, "beta": 107.95}, "sites": [["Cs", "2e", 0.2619, 0.25, 0.7342], ["H", "2a", 0, 0, 0], ["H", "2e", 0.6742, 0.25, 0.3504], ["P", "2e", 0.2045, 0.25, 0.2329], ["O", "2e", 0.4979, 0.25, 0.3888], ["O", "2e", 0.9716, 0.25, 0.3195], ["O", "4f", 0.2057, 0.0485, 0.1212]]}}, "structure": {"cell": {"a": 4.917, "b": 6.312, "c": 7.988, "beta": 108.83}, "sites": [["Cs", "2a", 0.0235, 0, 0.2648], ["H", "2a", 0.1771, 0.4931, 0.3542], ["H", "2a", 0.5146, 0.2337, -0.0284], ["P", "2a", 0.4719, 0.9871, 0.7622], ["O", "2a", 0.1515, 0.9944, 0.6761], ["O", "2a", 0.3923, 0.4956, 0.392], ["O", "2a", 0.4135, 0.2964, 0.1211], ["O", "2a", 0.413, 0.6988, 0.1323]], "relaxed_in": "r²SCAN", "starting_structure": "a measured one, of the deuterated compound, from the Crystallography Open Database"}, "ground_state": {"method": "r²SCAN", "program": "dft", "energy_above_hull_meV_per_atom": 0, "magnetic_order": "none"}, "notes_on_the_results": {"notes": ["The shifts of the crystal's sites run from the reference to the crystal, and are measured from the mean of the O atoms. The largest shift in any direction is 0.27 Å, of H.", "The path has a gap at every point that was calculated.", "A far one, in space group C222_1, lies 1579 meV per atom above the crystal. It gives no polarisation, since it has no gap, or one under 0.15 eV, in r²SCAN (whose gaps are usually too narrow)."]}, "run_times": {"this_property": ["r²SCAN relaxation, 2 runs (16 atoms): 6 s (40 k-points, 8 steps) and 11 s (105 k-points, 7 steps) on 16 vCPUs.", "r²SCAN relaxation (16 atoms, 36 k-points, 13 steps): 23 s on 4 vCPUs (Intel Xeon).", "r²SCAN single point (16 atoms, 162 k-points): 5 s on 16 vCPUs (AMD EPYC).", "r²SCAN single point (16 atoms, 144 k-points): 20 s on 4 vCPUs (Intel Xeon).", "r²SCAN single point with band energies, 4 runs (16 atoms): from 7 s (54 k-points, bands at 104 k-points) to 41 s (96 k-points, bands at 482 k-points) on 16 vCPUs (Intel Xeon), summing to 83 s.", "r²SCAN single point with band energies, 2 runs (16 atoms): 15 s (96 k-points, bands at 24 k-points) and 20 s (54 k-points, bands at 26 k-points) on 4 vCPUs (AMD EPYC).", "r²SCAN single point with Berry-phase polarisation, 5 runs (16 atoms, 80 k-points): 13 to 19 s each on 4 vCPUs, summing to 71 s.", "The learned potential PET-OMat, screening of polarisation-switching paths (16 atoms, 4 paths): 40 s on 4 vCPUs (AMD EPYC).", "Together these used 41 vCPU-minutes."]}}